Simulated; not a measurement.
{"formula": "Sr4BiO7", "space_group": "P2_1", "property": "refractive index and optical absorption", "method": {"name": "r²SCAN by independent particles, moved to HSE06's gap, without excitons, local fields, phonons or spin–orbit coupling", "program": "dft", "known_error": "We have no test on magnets, and in our tests on 54 other crystals with direct gaps over 1.2 eV, it missed the refractive index measured below the gap by 3% on average."}, "notes": ["The onsets share the error of HSE06's gap. We have no test on such magnets, and in our tests on 44 magnetic insulators of 3d metals HSE06 missed the measured gap by 0.7 eV on average.", "Coordinates of k are in the reciprocal axes of the conventional cell.", "The remaining notes are on the crystal's structure and ground state.", "Where the moments lie on non-metals, the gap in r²SCAN can be far narrower than a hybrid functional's.", "r²SCAN can choose the wrong magnetic order, or give one to a crystal that really has none."], "caution": "Some of these results are doubtful; see the notes after them.", "structure": {"cell": {"a": 7.071, "b": 6.047, "c": 9.21, "beta": 99.97}, "sites": [["Sr", "2a", -0.0003, 0, 0.3805], ["Sr", "2a", 0.1154, 0.5428, 0.0794], ["Sr", "2a", 0.4023, 0.4968, 0.4404], ["Sr", "2a", 0.4898, 0.4914, 0.871], ["Bi", "2a", 0.2436, 0.003, 0.7525], ["O", "2a", 0.048, 0.4389, 0.3351], ["O", "2a", 0.166, 0.2999, 0.8628], ["O", "2a", 0.2151, 0.8383, 0.9449], ["O", "2a", 0.2645, 0.1896, 0.5664], ["O", "2a", 0.3187, 0.8845, 0.3212], ["O", "2a", 0.3231, 0.7135, 0.6492], ["O", "2a", 0.4617, 0.5513, 0.16]], "relaxed_in": "r²SCAN", "starting_structure": "a calculated one from the Alexandria database"}, "values": {"refractive_index_at_long_wavelengths": 1.95, "electronic_permittivity": 3.79, "refractive_index_at_589_nm": 2.07, "refractive_index_at_589_nm_by_polarisation": {"at 39° from a": 1.97, "along b": 2.09, "at 29° from c": 2.16}, "birefringence_at_long_wavelengths": 0.098, "birefringence_at_589_nm": 0.181, "abbe_number": null, "onset_of_direct_absorption_at_1_per_μm_eV": 2.48, "onset_above_band_gap_eV": 0.08, "onset_of_direct_absorption_at_10_per_μm_eV": 2.79, "direct_absorption_at_589_nm_per_μm": 0, "efficiency_of_an_ideal_solar_cell_0.5_μm_thick_by_direct_absorption_percent": 12.8}, "ground_state": {"method": "r²SCAN", "program": "dft", "energy_above_hull_meV_per_atom": 52, "magnetic_order": "ferromagnetic", "kind_of_order_is_decided_in_this_method": false}, "notes_on_the_results": {"notes": ["Every transition is moved up by 1.26 eV, which makes the least direct gap 2.40 eV, as in HSE06. That is also its band gap.", "The transition across r²SCAN's least direct gap, at the zone-boundary point k = (0.5, 0, −0.5), is forbidden or nearly so: its Kane energy 2|p|²/m is under 0.01 eV. The first transition at that point whose mean Kane energy is 1 eV or more lies 2.66 eV higher.", "Some polarisation reaches 1 per μm at 2.44 eV, and at 2.53 eV all of them do, a spread of 0.09 eV. The first polarisation lies at 17° from c and the last at 46° from a, 71° apart.", "Up to 9 eV, the mean ε₂, smoothed, has peaks of 2.0 at 3.0 eV, 2.3 at 5.2 eV and 6.2 at 7.9 eV.", "The mean index rises by 0.2928 from 656 to 486 nm, for an Abbe number of 3.7, which doesn't count, since the crystal absorbs at or near those wavelengths.", "Sunlight (AM1.5G) offers 7.5 mA/cm² above the band gap of 2.40 eV, of which a film 500 nm thick on a mirror, with no reflection at its front, absorbs 6.6. With only the radiative loss of a perfect absorber with that gap, a film's efficiency would be 12.8%. That is as uncertain as the absorption near the edge.", "The shift exceeds the gap that it corrects, so the strength of the absorption near the edge is uncertain. Where that absorption is strong, the index is uncertain too, even at long wavelengths. In a magnet one shift for all transitions is crude, and those within an ion's own shell, which colour many such crystals, are missing. If p, d or f levels of Bi form a band edge, spin–orbit coupling mixes them, which can brighten a weak or forbidden transition, though not one that parity forbids, and can shrink the spread between polarisations.", "The remaining notes are on the crystal's structure and ground state.", "The magnetic order is undecided, since the lowest states are too close to rank with confidence."]}, "run_times": {"this_property": ["HSE06 single point with band energies (24 atoms, 18 k-points, bands at 3 k-points, spin-polarised): 1.7 min on 16 vCPUs (AMD EPYC).", "r²SCAN single point with independent-particle optics, 2 runs (24 atoms, 96 k-points, spin-polarised): 2.0 min (1 k-point for the optics, 72 empty bands) and 18 min (120 empty bands) on 16 vCPUs (AMD EPYC).", "Together these used 5.8 vCPU-hours."]}}